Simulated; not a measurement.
{"formula": "Cs2ZnGe3Se8", "space_group": "P2_12_12_1", "property": "a calculation that gave no result", "of": "relaxed structure and ground state", "method": {"name": "r²SCAN", "program": "ABINIT 10.8.3", "in_general": "The crystal is relaxed with density functional theory in ABINIT, a plane-wave PAW code, using r²SCAN, a meta-GGA functional, with spin. DFT starts from a learned potential's guess (PET-MAD or PET-OMat) where that lies near the starting structure, and from the starting structure too where the guess goes far. A few collinear magnetic orders are tried wherever a moment survives, and the relaxation keeps the starting symmetry unless such an order lowers it. All this is at 0 K, for perfectly ordered crystals, without zero-point energy, spin–orbit coupling, a Hubbard U or long-range dispersion forces. ABINIT's PAW files are the JTH set, which was made with PBE."}, "notes": ["Its times may leave out other runs that it had begun."], "structure": {"relaxed_in": null, "starting_structure": "a measured one from the Crystallography Open Database", "before_relaxation": {"space_group": "P2_12_12_1", "cell": {"a": 7.576, "b": 12.619, "c": 17.654}, "sites": [["Cs", "4a", 0.2452, 0.1851, 0.3484], ["Cs", "4a", 0.2486, 0.1255, 0.9464], ["Zn", "4a", 0.0125, 0.9973, 0.6516], ["Ge", "4a", 0.0114, 0.5195, 0.3476], ["Ge", "4a", 0.2362, 0.549, 0.679], ["Ge", "4a", 0.2377, 0.5607, 0.0168], ["Se", "4a", 0.003, 0.8973, 0.0482], ["Se", "4a", 0.0045, 0.9037, 0.2612], ["Se", "4a", 0.0162, 0.1115, 0.7648], ["Se", "4a", 0.0212, 0.1159, 0.5392], ["Se", "4a", 0.2362, 0.367, 0.6411], ["Se", "4a", 0.2372, 0.1281, 0.1502], ["Se", "4a", 0.2383, 0.3751, 0.8447], ["Se", "4a", 0.241, 0.379, 0.0536]]}}, "notes_on_the_results": {"notes": ["Our own script stopped ABINIT's run of band energies, because its log had been silent for 30 minutes. But ABINIT logs only the first k-point of such a run, so it was probably still working. That is listed as an error, though the stop was ours."]}, "run_times": {"this_calculation": ["The learned potential PET-MAD, first guess at the structure, which DFT may not use (56 atoms): 11 s on 4 vCPUs (Intel Xeon).", "ABINIT, r²SCAN single point, 2 runs (56 atoms): 32 min (12 k-points) and 46 min (4 k-points, spin-polarised, light settings) on 16 vCPUs (AMD EPYC).", "The learned potential PET-OMat, finite-difference Hessian to precondition DFT's relaxation (56 atoms): 24 s on 4 vCPUs (AMD EPYC).", "ABINIT, r²SCAN relaxation (56 atoms, 4 k-points, 4 steps): 98 min on 16 vCPUs (AMD EPYC).", "ABINIT, r²SCAN single point with band energies, unfinished, 2 runs (56 atoms): 55 min (6 k-points) and 72 min (12 k-points) on 16 vCPUs (AMD EPYC).", "Together these used 81 vCPU-hours."]}}